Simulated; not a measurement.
{"formula": "In7IrTaO8", "space_group": "F-43m", "property": "orbital make-up of the electronic states", "method": {"name": "r²SCAN, with Löwdin's projections of the states", "program": "our DFT code", "known_error": "In our tests on 61 crystals, our DFT code and VASP agreed within 0.05 eV on a centre and 1 point on a share nine times in ten, but another choice of orbitals often changes a share by 10 to 60% of itself, and typically moves a centre by 0.1 eV, or by 0.3 for an early metal's d and 0.7 for a metal's p."}, "notes": ["Our DFT code projects the states on free atoms' orbitals, made orthogonal by Löwdin's method, and our own script averages over energy, so counts and shares are approximate.", "A shell's centre is the mean energy of the middle 80% of its filled states, over all its element's atoms, and its marks are the means around their 10% and 90% points. Its count includes its share of the bonds, so a formally empty shell has one too.", "What a shell has below the lowest energy that is counted, as in the 2s bands of N, O and F, is left out, so its count can be short.", "Energies are from the valence-band top, and states are counted down to −12 eV, or −17 for In 5s. A shell may have gaps between its marks, so its centre is a mean and needn't be a level. Weight in a distant band can pull a mark far out, and the centre too.", "The shares of the highest filled and the lowest empty state are means over any states that are degenerate with them. Those within 0.3 eV can differ, since a flatter band nearby can outweigh that state.", "The rest of the states lies in shells that aren't named, such as most elements' outer s, or in no orbital, as between the atoms. Most metals' empty p shells aren't projected on, so their neighbours' counts and shares take in part of that weight.", "The remaining notes are on the crystal's structure and ground state.", "The gap of an oxide of Zn, Cd, In or tetravalent Sn in r²SCAN is often half the real one.", "r²SCAN can choose the wrong magnetic order, or give one to a crystal that really has none."], "structure": {"cell": {"a": 10.354}, "sites": [["In", "4a", 0, 0, 0], ["In", "24g", 0.5022, 0.25, 0.25], ["Ir", "4c", 0.25, 0.25, 0.25], ["Ta", "4b", 0.5, 0.5, 0.5], ["O", "16e", 0.603, 0.603, 0.603], ["O", "16e", 0.8713, 0.8713, 0.8713]], "relaxed_in": "r²SCAN", "starting_structure": "a calculated one from the Open Quantum Materials Database"}, "values": {"filled_shells": {"In 5s": {"electrons_per_atom": 1.0, "centre_eV": -5.48, "lower_mark_eV": -8.3, "upper_mark_eV": -1.6}, "In 5p": {"electrons_per_atom": 1.1, "centre_eV": -4.62, "lower_mark_eV": -7.6, "upper_mark_eV": -2.0}, "Ir 5d": {"electrons_per_atom": 8.1, "centre_eV": -2.97, "lower_mark_eV": -4.2, "upper_mark_eV": -2.5}, "Ta 5d": {"electrons_per_atom": 2.5, "centre_eV": -7.17, "lower_mark_eV": -8.2, "upper_mark_eV": -4.9}, "O 2p": {"electrons_per_atom": 4.9, "centre_eV": -5.65, "lower_mark_eV": -7.8, "upper_mark_eV": -3.7}}, "shares_within_0.3_eV_of_the_valence_band_top_percent": {"In 5s": 43, "O 2p": 27, "In 5p": 17, "Ir 5d": 4, "Ta 5d": 1, "the rest": 7}, "shares_within_0.3_eV_of_the_conduction_band_bottom_percent": {"In 5s": 41, "O 2p": 25, "In 5p": 19, "Ir 5d": 4, "Ta 5d": 2, "the rest": 9}, "shares_of_the_highest_filled_state_percent": {"In 5s": 42, "O 2p": 29, "In 5p": 18, "Ir 5d": 4, "Ta 5d": 1, "the rest": 6}, "shares_of_the_lowest_empty_state_percent": {"In 5s": 45, "O 2p": 22, "In 5p": 19, "Ir 5d": 2, "Ta 5d": 1, "the rest": 11}}, "ground_state": {"method": "r²SCAN", "program": "our DFT code", "energy_above_hull_meV_per_atom": 57, "magnetic_order": "antiferromagnetic"}, "notes_on_the_results": {"notes": ["These states are calculated without spin–orbit coupling, which would split In 5p, Ir 5d and Ta 5d, and could mix or swap the make-up of the band edges.", "The remaining notes are on the crystal's structure and ground state.", "Each spin is spread over several atoms or lies between them. The spin density's absolute value adds up to 0.88 μB per formula unit, and the moments within atomic spheres, without their signs, to 0.43. The state that counts as parallel spins has a net moment of 0.65 μB per formula unit."]}, "run_times": {"this_property": ["Our DFT code, r²SCAN single point with density of states (34 atoms, 100 k-points, 384-point k-mesh for the density of states, spin-polarised): 7.6 min on 16 vCPUs (Intel Xeon)."]}}